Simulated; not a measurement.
{"formula": "Sr2SnSbP", "space_group": "P2_1/m", "property": "effective masses", "method": {"name": "r²SCAN+rVV10 without spin–orbit coupling or phonons, as the bare bands' conductivity masses, averaged over each edge's carriers at 300 K", "program": "The DFT code and BoltzTraP2 26.3.1", "known_error": "In our tests against HSE06 with spin–orbit coupling, r²SCAN's mean masses were 8% off for the electrons of 12 semiconductors and 13% off for the holes of nine, which were mostly too light."}, "notes": ["A carrier's mass is the harmonic mean over directions.", "The distance to the next band is the least at one k-point, among the states within 0.1 eV of the edge.", "Spin–orbit coupling on its heavy atoms can change the masses markedly.", "Coordinates of k are in the reciprocal axes of the conventional cell.", "The remaining notes are on the crystal's structure and ground state.", "Without spin–orbit coupling, a narrow gap in r²SCAN+rVV10 of a compound of Sb, Te, Hg or Tl can be too wide as well as too narrow."], "caution": "Some of these results are doubtful; see the notes after them.", "structure": {"cell": {"a": 7.057, "b": 4.437, "c": 11.071, "beta": 107.01}, "sites": [["Sr", "2e", 0.1554, 0.25, 0.3721], ["Sr", "2e", 0.7778, 0.25, 0.0128], ["Sn", "2e", 0.3347, 0.25, 0.7797], ["Sb", "2e", 0.6598, 0.25, 0.3852], ["P", "2e", 0.9901, 0.25, 0.8208]], "relaxed_in": "r²SCAN+rVV10", "starting_structure": "a calculated one from the Alexandria database"}, "values": {"electron_mass_mₑ": 0.21, "electron_masses_by_direction_mₑ": {"along b": 0.1, "at 2° from c": 0.3, "at 2° from the normal to the bc plane": 0.87}, "electron_density_of_states_mass_mₑ": 0.29, "effective_density_of_conduction_states_at_300_K_per_cm3": 3.9e+18, "conduction_bottom_at": "zone-boundary point k = (0.5, 0, 0)", "distance_to_the_next_conduction_band_eV": 0.59, "hole_mass_mₑ": 1.6, "hole_masses_by_direction_mₑ": {"along b": 1.2, "at 19° from the normal to the ab plane": 1.3, "at 19° from a": 3.4}, "hole_density_of_states_mass_mₑ": 3.3, "effective_density_of_valence_states_at_300_K_per_cm3": 1.5e+20, "valence_top_at": "near k = (0.11, 0, −0.32)", "distance_to_the_next_valence_band_eV": 0.42}, "ground_state": {"method": "r²SCAN+rVV10", "program": "dft", "energy_above_hull_meV_per_atom": 66, "magnetic_order": "none"}, "notes_on_the_results": {"notes": ["HSE06 puts the valence top at Γ, so the holes' masses may differ from these.", "With spin–orbit coupling the valence top is at Γ, so the holes' masses may differ from these."]}, "run_times": {"this_property": ["r²SCAN+rVV10 single point with band energies, 6 runs (10 atoms, 72 k-points): from 10 s (bands at 48 k-points) to 34 s (bands at 320 k-points) on 16 vCPUs (AMD EPYC), summing to 2.1 min.", "r²SCAN+rVV10 single point with band energies (10 atoms, 72 k-points, bands at 1 k-point): 15 s on 4 vCPUs (AMD EPYC).", "BoltzTraP2, band interpolation and Boltzmann transport (10 atoms, 3 bands, 800 irreducible k-points): 26 s on 4 vCPUs (AMD EPYC).", "Together these used 36 vCPU-minutes."]}}